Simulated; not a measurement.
{"step": "CO2* → CO* + O*", "covered_by": "O*, 10 in the cell, or 9.1 a nm²", "face": "Ir(211)", "about": "Part of a network of reactions for the thermal atomic layer deposition of Ir on itself. The slab was cut from the crystal at rev-vdW-DF2's lattice (a = 3.859 Å), and is 8.5 Å thick, with its lowest 50% of atoms held. It has (111) terraces three atoms wide, between (100) steps. In rev-vdW-DF2's tests of this slab with Cl, CO and an adatom, a finer k-mesh than the energies' moved an energy of adsorption by up to 0.008 eV (0.4%), a wider cell (where the site was the same) by 0.009 eV (0.5%), and more held layers by 0.02 eV (1.2%), where the percentages are of those energies' mean size.", "method": "Plane-wave PAW DFT in our DFT code. rev-vdW-DF2 made the structures and vibrations, from starts that learned potentials proposed, and r²SCAN+rVV10, optB88-vdW and RPBE are single points on those structures. optB88-vdW is close kin to rev-vdW-DF2, so their agreement shows little. RPBE has no dispersion, so it binds large fragments too weakly, to the slab and to each other. A star marks what is adsorbed. Energies are electronic, with no zero-point energy unless they say so. PET-MAD ran with D3 dispersion. The slab is Ir72, with its lowest 36 atoms held, in a cell of 1.09 nm² by 25 Å, with a dipole correction. Its k-mesh is 2×2 shifted for structures and 3×3 shifted for energies, which are extrapolated from a Gaussian smearing of 0.2 eV. Each energy had a search for lower electronic states. rev-vdW-DF2's also tested for a magnet, and the other methods have spin only where it found one. In a bond or a structure the slab's atoms are marked (s) and the layer's (l), and z is from the slab's highest atom under the layer alone. Atoms count as bonded within 1.22 times the sum of their covalent radii plus 0.1 Å, and hollows of different stacking aren't told apart. Wavenumbers are with the slab held still, so by the reduced mass the stretch of a bond to one of its atoms is too low, by up to about half where that atom is much the lighter. The layer is held still too, so the stretch of a heavy atom's bond to one of its light atoms can be several times too low. The layer's copies are spectators, and whatever the equation names is added to them. Every structure has that same count, which stay whole on the slab but are arranged anew, and its energy is taken against the layer alone, as its own search arranged it, which needn't be the lowest way. What is added can squeeze the spectators into the rest of a small cell, which can cost more than on a wide face at this coverage. Only a metal atom that is added, bare or in a complex, may bond to spectators, and not if one of its ligands is their like. Any other bond to one counts as another species, and so as another step. Whether such a layer would form, or last at a process's temperature, isn't tested here. Each reactant and product is at its lowest found, in a cell of its own with the whole layer.", "the_layer_alone_in_rev-vdW-DF2": {"copies_by_their_bonds": {"O to 2 Ir": 6, "O to 3 Ir": 4}}, "search": "The learned potential PET-MAD began 18 scans and 40 guesses with the bonds half made, tried tops in 64 further arrangements of the spectators, and refined the lowest. DFT tried 3 of its lowest paths, and a lower one may exist. Moves between sites, of the spectators too, are taken to be faster than the step.", "known_errors": ["Against 15 barriers of small molecules on Ru, Rh, Ir and NiAl, derived from measurements (three are those of functionals that match molecular beams, one of them RPBE), the mean absolute error was 0.41 eV (46% of the mean size) in rev-vdW-DF2, 0.50 (55%) in r²SCAN+rVV10, 0.35 (39%) in optB88-vdW and 0.16 (18%) in RPBE. On average rev-vdW-DF2 put the 7 from the gas 0.56 eV (77%) too low, the 5 splittings on the surface 0.29 eV (31%) too low and the 3 recombinations 0.28 eV (22%) too high. In rev-vdW-DF2, 29 differences between them of over 0.2 eV (0.87 on average) were 58% off, and 86% had the right sign. So rev-vdW-DF2 missed our pass mark (0.2 eV and 25%, with differences under 50% off and 85% right in sign). RPBE met it. Trends between faces are barely tested. No measured case had a halogen, a precursor or a large ligand, or was on Mo or a silicide.", "That check is of clean faces. Among spectators only two values were checked, water's binding among O on Ru and CO's barrier to burning among O on Rh (with 0.44 of a layer, against the measured 0.5), and the mean absolute error was 0.18 eV (20% of the mean size) in rev-vdW-DF2, 0.33 (37%) in r²SCAN+rVV10, 0.18 (21%) in optB88-vdW and 0.27 (30%) in RPBE. These are too few for a pass.", "A lower arrangement may exist. A fragment that is no step's reactant has seldom had such a start.", "Of 161 random states and tops on covered faces, a search twice as long from another seed found one lower by over 0.1 eV for 29 (18%), by 1.12 eV at most, and only a higher one for 25. It found one for 1 of the 2 that had none.", "In 14 random cases with no spin in the narrower cells, VASP's r²SCAN+rVV10 gave the saddles' heights over their two ends within 0.008 eV of this program's on average (1.0% of their mean size), and 0.04 eV at worst."], "outcome": "The top is a saddle that was converged on DFT's forces, with a negative curvature along its mode. DFT relaxations from its two sides gave the structures before and after it. Those could stop at 0.05 eV/Å, so either may be a shelf and no true minimum.", "top_above_the_reactants_eV": {"covered": {"rev-vdW-DF2": 1.24, "r²SCAN+rVV10": 0.98, "optB88-vdW": 1.3, "RPBE": 2.13, "range": "1.15 eV, 81% of their mean size (0.32 eV without RPBE)"}, "clean": {"rev-vdW-DF2": 0.4, "r²SCAN+rVV10": 0.41, "optB88-vdW": 0.39, "RPBE": 0.54}}, "top_above_the_free_molecule_eV": {"covered": {"r²SCAN+rVV10": 0.57, "optB88-vdW": 1.0, "RPBE": 2.25, "signs": "agree"}, "clean": {"rev-vdW-DF2": -0.23, "r²SCAN+rVV10": -0.38, "optB88-vdW": -0.22, "RPBE": 0.48}}, "top_above_the_products_eV": {"covered": {"rev-vdW-DF2": 0.84, "r²SCAN+rVV10": 0.81, "optB88-vdW": 0.85, "RPBE": 1.12, "range": "0.31 eV, 34% of their mean size (0.04 eV without RPBE)"}, "clean": {"rev-vdW-DF2": 1.66, "r²SCAN+rVV10": 1.81, "optB88-vdW": 1.67, "RPBE": 1.84}}, "reaction_energy_eV": {"covered": {"rev-vdW-DF2": 0.4, "r²SCAN+rVV10": 0.17, "optB88-vdW": 0.45, "RPBE": 1.01, "range": "0.84 eV, 166% of their mean size (0.28 eV without RPBE)", "signs": "agree"}, "clean": {"rev-vdW-DF2": -1.27, "r²SCAN+rVV10": -1.4, "optB88-vdW": -1.28, "RPBE": -1.3}}, "rise_of_the_top_from_the_clean_face_eV": {"r²SCAN+rVV10": 0.95, "optB88-vdW": 1.22, "RPBE": 1.77, "signs": "agree"}, "rates": {"about": "By transition-state theory, at kT/h over the highest in free energy of the top and the two sides, with no tunnelling, diffusion or count of equivalent paths. Where two fragments meet, a constant is per site, and is to be multiplied by both coverages. The adsorbate's atoms vibrate harmonically on a rigid slab, with imaginary modes and those under 50 cm⁻¹ raised to that, which understates the entropy of what is loosely bound. They leave out the layer's own vibrations and the entropy of its arrangements.", "°C": [200, 300, 400], "forward": {"rev-vdW-DF2_zero_point_change_to_the_top_eV": -0.05, "rev-vdW-DF2_prefactor_over_the_top_at_300_°C_per_s": "1.4e+10", "log10_rate_constant_per_s": {"rev-vdW-DF2": [-2.5, -0.3, 1.2], "r²SCAN+rVV10": [0.3, 2.0, 3.2], "optB88-vdW": [-3.2, -0.9, 0.7], "RPBE": [-12.0, -8.2, -5.5], "range": [12.3, 10.2, 8.7], "range_without_RPBE": [3.5, 2.9, 2.5]}}, "backward": {"rev-vdW-DF2_zero_point_change_to_the_top_eV": -0.03, "rev-vdW-DF2_prefactor_over_the_top_at_300_°C_per_s": "1.0e+12", "log10_rate_constant_per_s": {"rev-vdW-DF2": [3.3, 4.8, 5.9], "r²SCAN+rVV10": [3.7, 5.1, 6.2], "optB88-vdW": [3.2, 4.8, 5.8], "RPBE": [0.3, 2.3, 3.8], "range": [3.4, 2.8, 2.4], "range_without_RPBE": [0.5, 0.3, 0.4]}}, "from_the_gas": {"about": "Of an ideal gas that is trapped at every collision, and then either leaves or takes this step, on 15 sites a nm². It assumes a free way to where the path begins, which may be a ready hole in the layer, so the real chance may be orders of magnitude lower.", "collisions_per_site_and_s_at_10_Pa": [12000.0, 11000.0, 10000.0], "log10_chance_per_collision_if_the_way_in_is_free": {"rev-vdW-DF2": [-14.1, -12.2, -10.9], "r²SCAN+rVV10": [-9.7, -8.6, -7.8], "optB88-vdW": [-14.3, -12.4, -11.0], "RPBE": [-27.6, -23.3, -20.3], "range": [17.9, 14.7, 12.5], "range_without_RPBE": [4.6, 3.8, 3.2]}}}, "in_rev-vdW-DF2": {"apart": {"CO2*": "it lies clear of the slab", "CO*": "C to 1 Ir", "O*": "O to 2 Ir"}, "along_the_path": {"before": {"eV_against_the_top_on_the_structures_mesh": -0.1, "parting_O1–C2_Å": 1.45, "bonded": "O to 2 Ir; C to 1 Ir"}, "top": {"eV_against_the_top_on_the_structures_mesh": 0.0, "parting_O1–C2_Å": 1.79, "bonded": "O to 2 Ir; C to 2 Ir"}, "after": {"eV_against_the_top_on_the_structures_mesh": -0.31, "parting_O1–C2_Å": 2.56, "bonded": "O to 2 Ir; C to 2 Ir"}}, "at_the_top": {"bonds_to_the_slab_Å": {"O1–Ir(s)": [1.99, 2.0], "C2–Ir(s)": [2.04, 2.22]}, "own_bonds_Å": {"C2–O3": 1.19}, "bader_charge_e": -0.8, "bader_charges_e": {"O1": -0.73, "C2": 0.98, "O3": -1.05}, "work_function_eV": {"the_layer_alone": 6.91, "with_it": 7.03}, "wavenumbers_cm-1": "270i 151 211 346 370 430 501 611 1741", "to_the_nearest_spectators_Å": ["O1–O(l) 2.57", "C2–O(l) 2.70", "O1–O(l) 3.07"], "structure_Å": "O1 0.00 0.00 0.34; C2 1.40 -1.07 0.58; O3 2.06 -0.69 1.49; Ir(s) -0.02 0.52 -1.59; Ir(s) -1.47 -1.31 0.09; Ir(s) 2.04 -1.20 -1.54; Ir(s) 0.62 -2.88 0.05; O(l) -2.38 -0.10 1.28; O(l) 1.91 -3.62 1.34; O(l) 1.66 2.58 0.36"}}, "notes": ["CO2* is bound differently on the clean face (C to 1 Ir; O to 1 Ir), so the two faces' values are of unlike states.", "In RPBE the reactant lies above the free molecule at this structure, so barriers and rates from that state mean little there."], "run_times": ["a search for a fragment's layers with the learned potential PET-MAD (94 atoms): 4,144 s on 16 vCPUs (AMD EPYC).", "anneals by molecular dynamics, and relaxations with a learned potential, and not DFT (82 atoms): 104 s on one shared H100.", "relaxations with a learned potential, and not DFT (82 atoms): 1 s on one shared H100.", "rev-vdW-DF2 relaxation of a slab in our DFT code, 5 runs (82 atoms): 72 to 147 s each on 16 vCPUs (AMD EPYC, Intel Xeon).", "rev-vdW-DF2 single point on a slab in our DFT code, with a search for lower electronic states, 3 runs (82 to 85 atoms): 83 to 613 s each on 16 vCPUs (AMD EPYC, Intel Xeon).", "a search for a fragment's poses with the learned potential PET-MAD (75 atoms): 327 s on 16 vCPUs (AMD EPYC).", "a search for a step's saddles with the learned potential PET-MAD, 2 runs (75 to 85 atoms): 751 to 1,294 s each on 16 vCPUs (AMD EPYC, Intel Xeon).", "a search for a fragment's poses among spectators with the learned potential PET-MAD (85 atoms): 814 s on 16 vCPUs (Intel Xeon).", "rev-vdW-DF2 search for a saddle and its ends in our DFT code, with the learned potential PET-MAD choosing the steps (85 atoms): 1,290 s on 16 vCPUs (Intel Xeon).", "r²SCAN+rVV10 single point on a slab in our DFT code, with a search for lower electronic states, 2 runs (82 to 85 atoms): 148 to 262 s each on 16 vCPUs (AMD EPYC).", "optB88-vdW single point on a slab in our DFT code, with a search for lower electronic states, 2 runs (82 to 85 atoms): 52 to 77 s each on 16 vCPUs (AMD EPYC).", "RPBE single point on a slab in our DFT code, with a search for lower electronic states, 2 runs (82 to 85 atoms): 38 to 50 s each on 16 vCPUs (AMD EPYC).", "rev-vdW-DF2 force constants of an adsorbate by finite differences in our DFT code (85 atoms): 467 s on 16 vCPUs (Intel Xeon)."]}